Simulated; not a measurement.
{"formula": "SiAs", "space_group": "C2/m", "property": "point defect", "of": {"defect": "Se on As's site", "site": ["As", "4i", 0.0383, 0, 0.322]}, "method": {"name": "r²SCAN+rVV10 supercell at one k-point, searched from several starting structures in PBEsol, corrected for its size, and set against HSE06's band edges", "program": "VASP 6.6.1, with our DFT code for the band edges and the permittivity, and pydefect 0.10.1 for the correction", "known_error": "Twenty donors' levels were 0.15 eV from measured ones on average, but the seven deeper than 0.1 eV were 0.4 off and the worst 1.4; formation energies were 0.5 eV off for Schottky and Frenkel pairs, nearly all in halides, and a like calculation of neutral oxygen vacancies was 0.8 eV off."}, "notes": ["Only the nearest neighbours are listed, so longer bonds may be left out.", "The remaining notes are on the crystal's structure and ground state.", "The gap in r²SCAN+rVV10 is typically 20 to 30% too narrow, by our tests."], "caution": "Some of these results are doubtful; see the notes after them.", "values": {"host_band_gap_eV": 1.52, "stable_charges": [1, -1], "transition_levels": [{"charges": "+1/-1", "above_valence_band_eV": 1.09, "below_conduction_band_eV": 0.43}], "formation_energy_with_fermi_level_at_valence_band_top_eV": {"+1": 0.15, "0": 1.57, "-1": 2.34}, "formation_energy_with_fermi_level_in_mid_gap_eV": 0.92, "growth_for_these_energies": {"favours_the_defect": "most", "chemical_potentials_from_elements_at_0_K_eV": {"Se": -0.76, "As": -0.23}, "in_equilibrium_with": ["elemental Si", "solid SiSe₂ (structure by analogy)"]}, "capture_of_a_carrier": {"charge_before": -1, "captures": "hole", "zero_phonon_line_eV": 0.77, "relaxation_energy_eV": 0.39, "mean_phonon_energy_meV": 29, "huang_rhys_factor": null, "classical_barrier_to_nonradiative_capture_eV": 0.09, "emission_peak_if_radiative_eV": 0.38, "emission_width_at_300_K_eV": 0.35}}, "structure": {"cell": {"a": 16.235, "b": 3.67, "c": 9.63, "beta": 107.04}, "sites": [["Si", "4i", 0.0665, 0, 0.0901], ["Si", "4i", 0.2629, 0, 0.7063], ["Si", "4i", 0.368, 0, 0.5853], ["As", "4i", 0.0383, 0, 0.322], ["As", "4i", 0.3342, 0, 0.3282], ["As", "4i", 0.3496, 0, 0.9524]], "relaxed_in": "r²SCAN+rVV10", "starting_structure": "a calculated one from the Open Quantum Materials Database"}, "ground_state": {"method": "r²SCAN+rVV10", "program": "our DFT code", "energy_above_hull_meV_per_atom": 0, "magnetic_order": "none"}, "notes_on_the_results": {"notes": ["Charges from +1 to −1 were calculated, in a supercell of 48 atoms whose images lie 9.8 Å apart. There, at one mean-value k-point, away from Γ, VASP relaxed eleven defect structures with PBEsol, and then, with r²SCAN+rVV10, the best at each charge that the defect held. A relaxation stops, often at its first step in the second functional, once it is predicted to gain under 4 meV more in the first or 8 meV in the second, and that gain is counted. One that runs out of steps may have up to 50 meV left. The size correction (after Kumagai and Oba) uses a static permittivity of 7.7 to 11.7 by axis. Of three sites it is on the one that is lowest at a charge of +1, by 0.04 and 0.05 eV in PBEsol. Its other charges were started only there, and on another site its levels may differ.", "Aligned by the mean electrostatic potential, HSE06's valence-band top lies 0.18 eV below r²SCAN+rVV10's, and its conduction-band bottom 0.20 eV above r²SCAN+rVV10's, whose gap is 1.15 eV with the supercell's settings. Unless it is said below, a deep level stays put while those edges move, so its depth changes by that edge's shift.", "The level (+1/−1) takes more than one electron at once (negative U), and there the charge 0 lies 0.32 eV higher.", "At a charge of +1, it has 3 Si at 2.43 Å, where As had 3 Si at 2.39 Å. At a charge of −1, it has 2 Si at 2.31 to 2.33 Å, where As had 3 Si at 2.39 Å (of which 1 Si is now 3.33 Å away), and one Si atom has moved 1.0 Å away from the defect's site.", "At a charge of −1 the defect can capture a hole from the valence-band top, which frees 0.77 eV. The atoms then move, by 6.3 amu^½ Å in mass-weighted distance, and give 0.39 eV to phonons, so the emission peaks at 0.38 eV. By the forces that set off that motion, the phonons' mean energy is 29 meV, and so the Huang–Rhys factor is 13. That makes the band 0.25 eV wide at half its height in the cold, and 0.35 eV at 300 K. The two states' parabolas cross 0.09 eV up, which is the classical barrier to capture without light. Any error in HSE06's gap passes into these energies. This capture is at the level (0/−1), 0.77 eV above the valence-band top and 0.76 eV below the conduction-band bottom. That isn't among the levels above, since the state at a charge of 0 misses being stable by 0.32 eV where it comes nearest. In that state, with one unpaired electron and 39% of the atoms' spin on one Si, it has 3 Si at 2.35 to 2.73 Å, where As had 3 Si at 2.39 Å. Stiff modes rule the phonons' mean energy, and far softer ones the atoms' motion, so that Huang–Rhys factor can't be trusted. In our tests in GaN, this method's emission peaks were 0.15 to 0.9 eV too low."]}, "run_times": {"this_property": ["Our DFT code, r²SCAN single point, 2 runs (12 atoms): 6 s (36 k-points) and 26 s (144 k-points) on 4 vCPUs (Intel Xeon).", "Our DFT code, r²SCAN single point with band energies, 5 runs (12 atoms): from 7 s (36 k-points, bands at 15 k-points) to 22 s (36 k-points, bands at 90 k-points) on 4 vCPUs, summing to 61 s.", "Our DFT code, HSE06 single point with band energies (12 atoms, 60 k-points, bands at 4 k-points): 1.9 min on 16 vCPUs (AMD EPYC).", "Our DFT code, r²SCAN DFPT Γ-point phonons, permittivity and Born charges with their ground state (12 atoms, 96 k-points, further k-points of its own for the field's response): 77 s on 16 vCPUs (AMD EPYC).", "pydefect, finite-size charge corrections, 11 runs: 2 to 3 s each on 4 vCPUs (AMD EPYC), summing to 24 s.", "Its runs, timed or not, include those on the perfect crystal, and any on an element, but not those behind its hull of competing phases."]}}